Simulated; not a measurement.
{"material": "V₂Ga₅ on AlGaN₂(000-1)", "family": "contacts to nitride semiconductors", "design": {"semiconductor": "AlGaN2", "face": "(000-1)", "contact": "V2Ga5"}, "name": "V₂Ga₅ on AlGaN₂(000-1)", "semiconductor": "AlGaN2", "semiconductor_face": "(000-1)", "contact": "V2Ga5", "contact_structure": "relaxed from COD 9008112", "contact_space_group": "P4/mbm", "spin": "none, so any magnetic order is left out", "terminating_element": null, "segregated_element": null, "method": "Periodic cells of alternating semiconductor and contact, each with two interfaces and its own orientation of the contact, which takes the strain. The learned potential PET-MAD chose each cell's endings and arrangement. Our DFT code then relaxed all but the semiconductor's middle in r²SCAN (PAW, 480 eV). A barrier joins r²SCAN's Fermi level to the bulk's HSE06 band edges through the electrostatic potential in that middle, with spin–orbit coupling in the valence edge. It is the named face's, and the interface energy is the mean of that face's and the opposite one's. The interface energy is against the bulk semiconductor and the strained contact, whose strain energy is the learned potential's, at the chemical potentials given, which are in the middle of any range that is left free, and against the pure element for any added atoms. That with no reservoir has each cell at the potentials that favour it least, of those that the two crystals allow with the difference between the two mixed elements held as given. A relaxation has settled once its forces are under 0.12 eV/Å and the next step promises under 0.03 eV, or once they are under 0.35 eV/Å and two steps have gained under 0.03 eV.", "check_against_measurements": {"summary": "This method failed its comparison with measurements on such contacts. Against published electron barriers of 13 contacts on GaN and AlN, it was 1.16 eV off (root mean square), though studies of n-type and p-type layers differ by more than that among themselves. Within one study, the difference between two contacts was 1.00 eV off, which is worse than the 0.42 eV of predicting none. AlGaN₂, BN, most compounds and interface energies are unchecked. That comparison came before the search was made to favour stoichiometric faces, and a rerun of most of its cases was still worse than predicting none. The calculated gaps of GaN and AlN are 3.15 and 5.61 eV, against a measured 3.43 (Liu et al., MRS Proceedings) and 6.02 (Physical Review B 82, 075208, 2010). So these values are this method's, and aren't known to be a real contact's.", "properties": {}}, "notes": ["with one cell, the barrier is that of the arrangement found, and another search could give a different one", "across this face the ordered alloy is a stack of pure planes, and each face is tried with only three of its four endings, so which parent compound's layer the contact meets, and a surplus of up to a plane, needn't be a preference", "on this polar face the barrier is rough, as the potential's slope in the semiconductor's middle is followed in a straight line to the face", "every interface is clean and at 0 K; the search lets the outer 3 to 4 Å of each crystal mix, which for a reactive metal can take up most or all of the contact, as that may be only 11 Å thick", "the search is short and can miss the lowest arrangement, and the barriers have no image lowering or band bending", "the k-mesh is shifted to leave out the zone's centre, so states at a band's very edge aren't sampled; a negative barrier means that the Fermi level lies in the band, and its size is rough", "VASP supplied the band edges' small steps from the k-mesh to the true extrema, and the spin–orbit shift", "the two mixed elements' chemical potentials differ as the energies of formation of AlN and GaN do, or as nearly as the contact allows", "in choosing the cells, any more or less N than a stoichiometric face has was priced at whichever end of the semiconductor's range of chemical potentials favours it least", "AlGaN₂ is an ordered crystal, which stands for the alloy with equal parts", "the search could add or remove outer atoms, so the element that meets the contact needn't be the one that usually ends this face"], "electron_barrier_eV": 1.06, "hole_barrier_eV": 3.12, "hse06_band_gap_eV": 4.18, "interface_energy_J_per_m2": 1.58, "interface_energy_with_no_reservoir_J_per_m2": 1.65, "values_are": "means over the cells", "cells_without_a_result": 0, "barrier_standard_error_eV": 0.27, "barrier_standard_error_is": "from the 0.27 eV by which such a contact's cells usually scatter", "chemical_potentials_against_the_elements_eV": {"Al": -2.15, "Ga": -0.19, "N": -1.1, "V": -0.47}, "cells": [{"contact_face": "(110)", "contact_strains_percent": [2.6, -0.1], "area_angstrom2": 68.5, "formula": "Al32Ga76N66V18", "electron_barrier_eV": 1.06, "hole_barrier_eV": 3.12, "interface_energy_J_per_m2": 1.58, "rough_electron_barrier_at_the_opposite_face_eV": 1.1, "k_mesh": [6, 2, 1], "largest_force_eV_per_angstrom": 0.074, "relaxation_settled": true, "thickest_mixed_layer_angstrom": 0.0, "contact_atoms": 62, "contact_atoms_over_3.6_angstrom_from_the_semiconductors": 42, "structure_from_the_learned_potential": {"lattice_angstrom": [[4.718, 2.724, 0.0], [-6.291, 10.896, 0.0], [-3.045, 5.489, 35.485]], "species": ["Ga", "Ga", "Ga", "Ga", "Ga", "Ga", "V", "V", "Ga", "Ga", "V", "V", "Ga", "Ga", "Ga", "Ga", "N", "N", "Ga", "Ga", "Ga", "Ga", "Ga", "Ga", "N", "N", "Ga", "Ga", "N", "N", "N", "N", "N", "N", "Al", "Al", "Al", "Al", "Al", "Al", "Al", "Al", "N", "N", "N", "N", "N", "N", "N", "N", "Ga", "Ga", "Ga", "Ga", "Ga", "Ga", "Ga", "Ga", "N", "N", "N", "N", "N", "N", "N", "N", "Al", "Al", "Al", "Al", "Al", "Al", "Al", "Al", "N", "N", "N", "N", "N", "N", "N", "N", "Ga", "Ga", "Ga", "Ga", "Ga", "Ga", "Ga", "Ga", "N", "N", "N", "N", "N", "N", "N", "N", "Al", "Al", "Al", "Al", "Al", "Al", "Al", "Al", "N", "N", "N", "N", "N", "N", "N", "N", "Ga", "Ga", "Ga", "Ga", "Ga", "Ga", "Ga", "Ga", "N", "N", "N", "N", "N", "N", "N", "N", "Al", "Al", "Al", "Al", "Al", "Al", "Al", "Al", "N", "N", "N", "N", "N", "N", "N", "N", "V", "V", "Ga", "Ga", "Ga", "Ga", "Ga", "Ga", "Ga", "Ga", "V", "V", "V", "V", "Ga", "Ga", "Ga", "Ga", "Ga", "Ga", "Ga", "Ga", "Ga", "Ga", "Ga", "Ga", "V", "V", "V", "V", "Ga", "Ga", "Ga", "Ga", "Ga", "Ga", "Ga", "Ga", "Ga", "Ga", "V", "V", "Ga", "Ga", "V", "V"], "cartesian_positions_angstrom": [[-3.278, 9.182, -13.277], [3.161, 3.476, -13.264], [-0.92, 10.545, -13.221], [0.805, 2.109, -13.205], [-1.976, 6.943, -12.574], [1.877, 5.72, -12.57], [-3.206, 11.769, -12.501], [-5.561, 10.404, -12.5], [0.374, 8.33, -12.445], [-0.469, 4.34, -12.444], [-2.403, 4.973, -10.829], [-0.045, 6.336, -10.831], [3.447, 2.938, -10.633], [-3.604, 9.71, -10.624], [1.352, 1.118, -10.533], [-1.506, 11.529, -10.53], [1.382, 6.57, -9.754], [-1.485, 6.089, -9.753], [-3.172, 9.14, -8.116], [3.185, 3.576, -8.117], [-1.572, 11.789, -8.037], [1.564, 0.911, -8.038], [1.566, 6.349, -7.892], [-1.581, 6.352, -7.89], [-1.612, 8.183, -7.332], [3.135, 5.407, -7.332], [-0.001, 9.096, -7.604], [0.014, 3.619, -7.606], [-6.282, 10.885, -7.312], [-3.149, 10.907, -7.309], [1.616, 2.735, -7.296], [-4.685, 8.202, -7.294], [-0.003, 5.457, -7.227], [-3.137, 5.439, -7.226], [-0.0, 10.94, -5.371], [-3.144, 10.905, -5.41], [1.584, 8.164, -5.324], [-1.611, 8.183, -5.372], [3.137, 5.406, -5.373], [0.001, 5.458, -5.324], [0.01, -0.005, -5.41], [1.612, 2.699, -5.372], [-1.576, 11.807, -4.824], [-4.716, 11.797, -4.824], [-0.011, 9.085, -4.862], [-3.148, 9.092, -4.816], [1.585, 6.346, -4.814], [-1.573, 6.368, -4.814], [3.156, 3.621, -4.816], [0.0, 3.618, -4.863], [-1.573, 11.804, -2.846], [-4.718, 11.804, -2.846], [0.0, 9.08, -2.846], [-3.145, 9.08, -2.846], [1.573, 6.356, -2.846], [-1.573, 6.356, -2.846], [3.145, 3.632, -2.846], [0.0, 3.632, -2.846], [0.0, 10.896, -2.178], [-3.145, 10.896, -2.178], [1.573, 8.172, -2.178], [-1.573, 8.172, -2.178], [3.145, 5.448, -2.178], [0.0, 5.448, -2.178], [0.0, 0.0, -2.178], [1.573, 2.724, -2.178], [0.0, 10.896, -0.286], [-3.145, 10.896, -0.286], [1.573, 8.172, -0.286], [-1.573, 8.172, -0.286], [3.145, 5.448, -0.286], [0.0, 5.448, -0.286], [0.0, 0.0, -0.286], [1.573, 2.724, -0.286], [-1.573, 11.804, 0.286], [-4.718, 11.804, 0.286], [0.0, 9.08, 0.286], [-3.145, 9.08, 0.286], [1.573, 6.356, 0.286], [-1.573, 6.356, 0.286], [3.145, 3.632, 0.286], [0.0, 3.632, 0.286], [-1.573, 11.804, 2.252], [-4.718, 11.804, 2.252], [0.0, 9.08, 2.252], [-3.145, 9.08, 2.252], [1.573, 6.356, 2.252], [-1.573, 6.356, 2.252], [3.145, 3.632, 2.252], [0.0, 3.632, 2.252], [0.0, 10.896, 2.919], [-3.145, 10.896, 2.919], [1.573, 8.172, 2.919], [-1.573, 8.172, 2.919], [3.145, 5.448, 2.919], [0.0, 5.448, 2.919], [0.0, 0.0, 2.919], [1.573, 2.724, 2.919], [-0.0, 10.897, 4.802], [-3.145, 10.897, 4.808], [1.572, 8.176, 4.801], [-1.572, 8.176, 4.806], [3.149, 5.446, 4.806], [0.003, 5.445, 4.801], [0.001, -0.0, 4.808], [1.574, 2.723, 4.802], [-1.57, 11.803, 5.4], [-4.718, 11.806, 5.4], [0.001, 9.086, 5.4], [-3.151, 9.079, 5.397], [1.574, 6.357, 5.38], [-1.571, 6.356, 5.381], [3.142, 3.627, 5.397], [0.005, 3.63, 5.4], [1.576, 6.358, 7.319], [-1.57, 6.36, 7.32], [1.577, 0.915, 7.35], [-1.565, 11.806, 7.351], [0.012, 3.627, 7.352], [0.0, 9.095, 7.352], [3.131, 3.623, 7.345], [-3.161, 9.074, 7.345], [-1.574, 2.722, 8.002], [-1.576, 8.174, 8.004], [0.0, 5.459, 8.012], [-3.137, 5.445, 8.012], [-3.137, 10.894, 8.022], [0.001, 0.011, 8.023], [1.571, 2.711, 8.084], [-0.014, 10.904, 8.084], [3.155, 5.435, 9.86], [-1.58, 8.188, 9.863], [0.0, 5.474, 9.872], [-3.124, 5.437, 9.872], [-3.131, 10.84, 9.875], [4.674, 2.767, 9.876], [1.578, 2.703, 9.985], [-0.016, 10.914, 9.986], [-0.026, 3.665, 10.461], [0.016, 9.043, 10.464], [3.126, 3.665, 10.525], [-3.127, 9.051, 10.525], [1.586, 6.339, 10.486], [-1.581, 6.378, 10.486], [-1.634, 11.89, 10.6], [-4.676, 11.71, 10.602], [-5.394, 10.462, 12.316], [-3.066, 11.883, 12.318], [-0.255, 4.004, 12.352], [0.198, 8.672, 12.356], [1.802, 5.868, 12.36], [-1.875, 6.8, 12.361], [3.27, 3.586, 12.684], [-3.123, 9.203, 12.689], [0.98, 2.035, 13.319], [-0.89, 10.722, 13.321], [1.22, 4.453, 14.405], [-1.296, 3.002, 14.409], [-3.392, 6.992, 14.41], [-1.19, 8.263, 14.413], [-4.184, 11.05, 14.529], [-1.959, 12.642, 14.528], [-1.127, 5.619, 14.487], [1.162, 7.102, 14.489], [-3.158, 9.172, 15.956], [-0.806, 10.545, 15.944], [0.872, 2.195, 15.949], [3.222, 3.568, 15.964], [-0.402, 4.396, 16.685], [1.923, 5.814, 16.675], [-1.861, 6.92, 16.678], [0.465, 8.341, 16.688], [-5.453, 10.459, 16.752], [-3.096, 11.824, 16.752], [-2.33, 5.004, 18.48], [0.03, 6.364, 18.48], [1.296, 1.489, 18.536], [3.647, 2.866, 18.528], [-3.546, 9.881, 18.528], [-1.198, 11.26, 18.538], [-0.033, 3.764, 19.301], [2.328, 5.123, 19.292], [-2.253, 7.611, 19.295], [0.106, 8.97, 19.305], [-4.278, 11.12, 20.769], [-1.934, 12.508, 20.771], [-0.32, 1.524, 20.724], [2.047, 2.89, 20.725], [-1.146, 5.696, 20.743], [1.221, 7.045, 20.743], [-4.324, 8.48, 20.724], [-1.975, 9.837, 20.725]]}, "structure_relaxed_in_r2scan": {"lattice_angstrom": [[4.718, 2.724, 0.0], [-6.291, 10.896, 0.0], [-3.071, 5.485, 35.464]], "species": ["Ga", "Ga", "Ga", "Ga", "Ga", "Ga", "V", "V", "Ga", "Ga", "V", "V", "Ga", "Ga", "Ga", "Ga", "N", "N", "Ga", "Ga", "Ga", "Ga", "Ga", "Ga", "N", "N", "Ga", "Ga", "N", "N", "N", "N", "N", "N", "Al", "Al", "Al", "Al", "Al", "Al", "Al", "Al", "N", "N", "N", "N", "N", "N", "N", "N", "Ga", "Ga", "Ga", "Ga", "Ga", "Ga", "Ga", "Ga", "N", "N", "N", "N", "N", "N", "N", "N", "Al", "Al", "Al", "Al", "Al", "Al", "Al", "Al", "N", "N", "N", "N", "N", "N", "N", "N", "Ga", "Ga", "Ga", "Ga", "Ga", "Ga", "Ga", "Ga", "N", "N", "N", "N", "N", "N", "N", "N", "Al", "Al", "Al", "Al", "Al", "Al", "Al", "Al", "N", "N", "N", "N", "N", "N", "N", "N", "Ga", "Ga", "Ga", "Ga", "Ga", "Ga", "Ga", "Ga", "N", "N", "N", "N", "N", "N", "N", "N", "Al", "Al", "Al", "Al", "Al", "Al", "Al", "Al", "N", "N", "N", "N", "N", "N", "N", "N", "V", "V", "Ga", "Ga", "Ga", "Ga", "Ga", "Ga", "Ga", "Ga", "V", "V", "V", "V", "Ga", "Ga", "Ga", "Ga", "Ga", "Ga", "Ga", "Ga", "Ga", "Ga", "Ga", "Ga", "V", "V", "V", "V", "Ga", "Ga", "Ga", "Ga", "Ga", "Ga", "Ga", "Ga", "Ga", "Ga", "V", "V", "Ga", "Ga", "V", "V"], "cartesian_positions_angstrom": [[-3.252, 9.156, -13.232], [3.157, 3.502, -13.231], [-0.92, 10.565, -13.267], [0.826, 2.093, -13.268], [-2.0, 6.978, -12.523], [1.898, 5.674, -12.522], [-3.188, 11.781, -12.438], [-5.546, 10.417, -12.438], [0.367, 8.321, -12.407], [-0.474, 4.33, -12.407], [-2.411, 4.968, -10.818], [-0.049, 6.326, -10.818], [3.448, 3.021, -10.668], [-3.525, 9.651, -10.668], [1.438, 1.049, -10.487], [-1.52, 11.619, -10.487], [1.404, 6.515, -9.761], [-1.52, 6.131, -9.761], [-3.177, 9.143, -8.166], [3.184, 3.574, -8.165], [-1.587, 11.789, -8.043], [1.552, 0.904, -8.044], [1.571, 6.34, -7.902], [-1.587, 6.363, -7.902], [-1.614, 8.191, -7.317], [3.141, 5.403, -7.317], [-0.001, 9.09, -7.661], [0.008, 3.626, -7.661], [-6.298, 10.887, -7.289], [-3.157, 10.895, -7.289], [1.606, 2.743, -7.29], [-4.685, 8.192, -7.29], [-0.01, 5.462, -7.225], [-3.139, 5.433, -7.224], [0.0, 10.936, -5.388], [-3.148, 10.901, -5.418], [1.579, 8.166, -5.338], [-1.612, 8.188, -5.387], [3.14, 5.406, -5.387], [-0.002, 5.457, -5.338], [0.004, -0.004, -5.418], [1.607, 2.705, -5.388], [-1.575, 11.806, -4.807], [-4.718, 11.801, -4.807], [-0.01, 9.085, -4.832], [-3.151, 9.09, -4.797], [1.583, 6.347, -4.8], [-1.575, 6.37, -4.8], [3.151, 3.623, -4.797], [-0.001, 3.621, -4.832], [-1.573, 11.804, -2.846], [-4.718, 11.804, -2.846], [0.0, 9.08, -2.846], [-3.145, 9.08, -2.846], [1.573, 6.356, -2.846], [-1.573, 6.356, -2.846], [3.145, 3.632, -2.846], [0.0, 3.632, -2.846], [0.0, 10.896, -2.178], [-3.145, 10.896, -2.178], [1.573, 8.172, -2.178], [-1.573, 8.172, -2.178], [3.145, 5.448, -2.178], [0.0, 5.448, -2.178], [0.0, 0.0, -2.178], [1.573, 2.724, -2.178], [0.0, 10.896, -0.286], [-3.145, 10.896, -0.286], [1.573, 8.172, -0.286], [-1.573, 8.172, -0.286], [3.145, 5.448, -0.286], [0.0, 5.448, -0.286], [0.0, 0.0, -0.286], [1.573, 2.724, -0.286], [-1.573, 11.804, 0.286], [-4.718, 11.804, 0.286], [0.0, 9.08, 0.286], [-3.145, 9.08, 0.286], [1.573, 6.356, 0.286], [-1.573, 6.356, 0.286], [3.145, 3.632, 0.286], [0.0, 3.632, 0.286], [-1.573, 11.804, 2.252], [-4.718, 11.804, 2.252], [0.0, 9.08, 2.252], [-3.145, 9.08, 2.252], [1.573, 6.356, 2.252], [-1.573, 6.356, 2.252], [3.145, 3.632, 2.252], [0.0, 3.632, 2.252], [0.0, 10.896, 2.919], [-3.145, 10.896, 2.919], [1.573, 8.172, 2.919], [-1.573, 8.172, 2.919], [3.145, 5.448, 2.919], [0.0, 5.448, 2.919], [0.0, 0.0, 2.919], [1.573, 2.724, 2.919], [0.002, 10.898, 4.808], [-3.143, 10.896, 4.814], [1.573, 8.176, 4.808], [-1.57, 8.176, 4.814], [3.151, 5.447, 4.814], [0.004, 5.446, 4.808], [0.002, 0.001, 4.814], [1.575, 2.724, 4.808], [-1.568, 11.805, 5.39], [-4.714, 11.807, 5.39], [0.004, 9.087, 5.394], [-3.148, 9.079, 5.392], [1.575, 6.358, 5.375], [-1.569, 6.356, 5.376], [3.143, 3.63, 5.392], [0.008, 3.631, 5.394], [1.579, 6.361, 7.327], [-1.564, 6.358, 7.327], [1.584, 0.916, 7.35], [-1.559, 11.808, 7.35], [0.019, 3.628, 7.361], [0.006, 9.097, 7.361], [3.134, 3.627, 7.355], [-3.155, 9.071, 7.355], [-1.57, 2.728, 7.984], [-1.567, 8.171, 7.984], [0.007, 5.46, 7.999], [-3.131, 5.447, 7.999], [-3.13, 10.894, 7.999], [0.007, 0.013, 7.999], [1.577, 2.708, 8.065], [-0.011, 10.906, 8.066], [3.157, 5.439, 9.865], [-1.574, 8.185, 9.866], [0.01, 5.471, 9.882], [-3.119, 5.443, 9.883], [-3.119, 10.841, 9.871], [4.685, 2.773, 9.871], [1.59, 2.7, 9.999], [-0.01, 10.921, 9.999], [-0.014, 3.658, 10.432], [0.017, 9.053, 10.433], [3.138, 3.67, 10.478], [-3.115, 9.054, 10.48], [1.593, 6.346, 10.472], [-1.57, 6.377, 10.472], [-1.623, 11.898, 10.579], [-4.661, 11.711, 10.579], [-5.412, 10.445, 12.297], [-3.088, 11.878, 12.298], [-0.226, 3.987, 12.345], [0.197, 8.702, 12.345], [1.819, 5.88, 12.369], [-1.859, 6.802, 12.37], [3.265, 3.581, 12.689], [-3.127, 9.204, 12.692], [0.983, 2.009, 13.332], [-0.91, 10.736, 13.333], [1.203, 4.446, 14.41], [-1.288, 3.007, 14.404], [-3.409, 6.984, 14.412], [-1.181, 8.271, 14.406], [-4.214, 11.021, 14.542], [-1.995, 12.626, 14.543], [-1.134, 5.617, 14.496], [1.156, 7.098, 14.497], [-3.163, 9.159, 16.003], [-0.826, 10.562, 15.972], [0.874, 2.169, 15.971], [3.209, 3.571, 16.004], [-0.4, 4.369, 16.706], [1.91, 5.815, 16.69], [-1.868, 6.91, 16.69], [0.442, 8.358, 16.706], [-5.477, 10.457, 16.796], [-3.115, 11.811, 16.796], [-2.334, 5.002, 18.489], [0.024, 6.368, 18.489], [1.273, 1.487, 18.562], [3.616, 2.873, 18.55], [-3.564, 9.859, 18.551], [-1.217, 11.248, 18.562], [-0.035, 3.743, 19.293], [2.312, 5.125, 19.296], [-2.264, 7.604, 19.298], [0.083, 8.986, 19.294], [-4.3, 11.129, 20.818], [-1.943, 12.495, 20.818], [-0.353, 1.523, 20.742], [2.046, 2.909, 20.741], [-1.125, 5.643, 20.742], [1.184, 7.092, 20.742], [-4.317, 8.482, 20.741], [-1.998, 9.821, 20.742]]}}], "notes_on_the_results": {"notes": ["the search could add or remove atoms at the chemical potentials given, as if from a reservoir, and the interface energy includes what that gained; had the two crystals been their only source, with pure elements left over or the alloy's proportions shifted, the same cells would give 1.65 J/m², or less if those elements reacted in turn"]}, "run_times": ["structure search with the learned potential PET-MAD, 2 runs (163 to 192 atoms): 1,006 to 1,023 s each on 16 vCPUs (AMD EPYC).", "r²SCAN relaxation in our DFT code (192 atoms): 521 s on 16 vCPUs (AMD EPYC).", "r²SCAN single point in our DFT code (192 atoms): 564 s on 16 vCPUs (AMD EPYC)."]}